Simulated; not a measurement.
{"formula": "MgFe2O4", "space_group": "C2/m", "property": "refractive index and optical absorption", "method": {"name": "r²SCAN+U by independent particles, moved to HSE06's gap, without excitons, local fields, phonons or spin–orbit coupling", "program": "dft", "known_error": "We have no test on magnets, and in our tests on 54 other crystals with direct gaps over 1.2 eV, it missed the refractive index measured below the gap by 3% on average."}, "notes": ["In a magnet one shift for all transitions is crude, and those within an ion's own shell, which colour many such crystals, are missing. Its magnetic order, with its orbitals, has less symmetry than the given structure, and so adds to any difference between polarisations. Domains, or warmth, would average that part out.", "The onsets share the error of HSE06's gap. In our tests on 44 magnetic insulators of 3d metals, HSE06 missed the measured gap, mostly an edge of absorption, by 0.7 eV on average, and was usually too wide.", "The remaining notes are on the crystal's structure and ground state.", "In our tests on oxides, the gap in r²SCAN with a U missed measured ones by 0.5 eV on average, and was about as often too wide as too narrow.", "r²SCAN+U can choose the wrong magnetic order, or give one to a crystal that really has none."], "caution": "The crystal's structure or ground state is in some doubt; see the notes after the results.", "values": {"refractive_index_at_long_wavelengths": 2.09, "electronic_permittivity": 4.36, "refractive_index_at_589_nm": 2.17, "refractive_index_at_589_nm_by_polarisation": {"perpendicular to the bc plane": 1.98, "at 14° from b": 2.25, "at 14° from c": 2.28}, "birefringence_at_long_wavelengths": 0.25, "birefringence_at_589_nm": 0.3, "abbe_number": 16, "onset_of_direct_absorption_at_1_per_μm_eV": 3.65, "onset_above_band_gap_eV": 0.12, "onset_of_direct_absorption_at_10_per_μm_eV": 3.89, "direct_absorption_at_589_nm_per_μm": 0, "efficiency_of_an_ideal_solar_cell_0.5_μm_thick_by_direct_absorption_percent": 0.7}, "measured": ["Measured on MgFe2O4 (spinel, Fd-3m): refractive index 2.35 (at 589 nm)."], "structure": {"cell": {"a": 10.798, "b": 2.986, "c": 5.079, "beta": 116.66}, "sites": [["Mg", "2a", 0, 0, 0], ["Fe", "4i", 0.2904, 0, 0.2933], ["O", "4i", 0.1333, 0, 0.4452], ["O", "4i", 0.3611, 0, 0.0053]], "relaxed_in": "r²SCAN+U (U = 2.5 eV on Fe)", "starting_structure": "a calculated one from the Alexandria database"}, "ground_state": {"method": "r²SCAN+U", "program": "dft", "energy_above_hull_meV_per_atom": 101, "magnetic_order": "antiferromagnetic"}, "notes_on_the_results": {"notes": ["Every transition is moved up by 1.05 eV, which makes the least direct gap 3.61 eV, as in HSE06. The band gap in HSE06 is 3.53 eV, and without phonons nothing is absorbed between the two.", "The transition across r²SCAN+U's least direct gap is weak: its Kane energy 2|p|²/m is 0.03 eV, as a mean over polarisations. No transition at that point up to 3.0 eV higher has a mean Kane energy of 1 eV.", "Some polarisation reaches 1 per μm at 3.62 eV, and at 3.76 eV all of them do, a spread of 0.14 eV. The first polarisation lies at 43° from b and the last at 22° from a, 75° apart.", "Up to 11 eV, the mean ε₂, smoothed by 0.1 eV, has peaks of 3.3 at 4.2 eV, 5.2 at 5.0 eV and 5.5 at 6.0 eV.", "The remaining notes are on the crystal's structure and ground state.", "The crystal lies 101 meV per atom above another structure of this formula, one from the Materials Project in space group P4_122.", "In its magnetic order, a distortion strains the crystal by up to 0.2% and shifts atoms by up to 0.01 Å, which is averaged out in the structure that is given."]}, "run_times": {"this_property": ["HSE06 single point with band energies (14 atoms, 48 k-points, bands at 8 k-points, spin-polarised): 36 s on 16 vCPUs (Intel Xeon).", "r²SCAN+U single point with independent-particle optics (14 atoms, 320 k-points, 122 bands, k·p interpolation between the k-points, spin-polarised): 2.5 min on 16 vCPUs (Intel Xeon).", "r²SCAN+U single point with independent-particle optics (14 atoms, 320 k-points, 1 k-point for the optics, 41 empty bands, spin-polarised): 66 s on 16 vCPUs (Intel Xeon).", "Together these used 68 vCPU-minutes."]}}